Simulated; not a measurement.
{"formula": "Ba2AuScO4", "space_group": "P4/mmm", "property": "band gap", "method": {"name": "HSE06, without phonons or spin–orbit coupling, but for the values that name the coupling", "program": "dft", "known_error": "In our tests on 150 semiconductors to which it gave 1 to 4 eV, HSE06 missed the measured gap by 0.3 eV on average, and was up to about 1 eV too narrow in ionic ones."}, "notes": ["The change that spin–orbit coupling makes to the gap is from HSE06 made self-consistent with it.", "In our tests on 16 gaps under 4 eV, HSE06 with the coupling was 0.2 eV narrower than measured on average, and it can be 1 eV narrower in an ionic crystal."], "structure": {"cell": {"a": 4.127, "c": 8.333}, "sites": [["Ba", "2g", 0, 0, 0.2758], ["Au", "1c", 0.5, 0.5, 0], ["Sc", "1d", 0.5, 0.5, 0.5], ["O", "2e", 0, 0.5, 0.5], ["O", "2h", 0.5, 0.5, 0.2393]], "relaxed_in": "r²SCAN", "starting_structure": "a calculated one, made by putting other elements into a structure from the Materials Project or the Crystallography Open Database and relaxing it with the learned potential PET-OMat"}, "values": {"band_gap_eV": 3.04, "gap_type": "indirect", "valence_top_at": "Z", "conduction_bottom_at": "X", "least_direct_gap_eV": 3.1, "least_direct_gap_at": "X", "band_gap_with_spin_orbit_eV": 2.9, "least_direct_gap_with_spin_orbit_eV": 3.03}, "ground_state": {"method": "r²SCAN", "program": "dft", "energy_above_hull_meV_per_atom": 0, "band_gap_eV": 2.22, "band_gap_with_spin_orbit_eV": 2.07, "magnetic_order": "none"}, "run_times": {"this_property": ["HSE06 single point, 2 runs (8 atoms): 7 s (64 k-points) and 8 s (32 k-points) on 16 vCPUs (AMD EPYC).", "HSE06+SOC single point (8 atoms, 32 k-points): 26 s on 16 vCPUs (AMD EPYC).", "Together these used 11 vCPU-minutes."]}}